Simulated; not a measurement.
{"formula": "Y4AsS3", "space_group": "I4/mmm", "property": "electric field gradients and quadrupole couplings", "method": {"name": "r²SCAN", "program": "dft", "known_error": "In our tests on 74 crystals, 83 quadrupole couplings of various elements lay typically 10% from the measured ones, and within 25% four times in five, though small ones can be far off."}, "notes": ["The gradients are for atoms at rest. Vzz is the tensor's principal value of largest size. A coupling is the size of eQVzz/h, for the isotope's tabulated quadrupole moment Q (Stone, IAEA, INDC(NDS)-0833, 2021). A site's number counts its element's sites in the structure's order."], "structure": {"cell": {"a": 5.608, "c": 11.207}, "sites": [["Y", "4c", 0, 0.5, 0], ["Y", "4e", 0, 0, 0.2508], ["As", "2a", 0, 0, 0], ["S", "2b", 0, 0, 0.5], ["S", "4d", 0, 0.5, 0.25]], "relaxed_in": "r²SCAN", "starting_structure": "a calculated one, made by putting other elements into a structure from the Materials Project or the Crystallography Open Database and relaxing it with the learned potential PET-OMat"}, "values": {"sites": {"Y1": {"Vzz_1e21_V_per_m2": -6.45, "asymmetry": 0.07}, "Y2": {"Vzz_1e21_V_per_m2": -3.19, "asymmetry": 0.0}, "As": {"Vzz_1e21_V_per_m2": -0.26, "asymmetry": 0.0, "Vzz_axis": "along c (towards a neighbouring Y)", "isotope": "75As", "quadrupole_coupling_size_MHz": 1.95, "highest_NQR_line_MHz": 0.973}, "S1": {"Vzz_1e21_V_per_m2": 0.31, "asymmetry": 0.0, "isotope": "33S", "quadrupole_coupling_size_MHz": 0.517, "highest_NQR_line_MHz": 0.259}, "S2": {"Vzz_1e21_V_per_m2": -0.35, "asymmetry": 0.0, "isotope": "33S", "quadrupole_coupling_size_MHz": 0.58, "highest_NQR_line_MHz": 0.29}}}, "ground_state": {"method": "r²SCAN", "program": "dft", "energy_above_hull_meV_per_atom": 0, "magnetic_order": "none"}, "notes_on_the_results": {"notes": ["By Löwdin's projections, As's p orbital along the axis of Vzz holds 1.36 electrons, and the two across it 1.35 each on average. These counts move charge from anions to cations, so they compare only between sites with like neighbours, and to about 0.03 electron. In our tests an imbalance of under 0.2 electron followed the gradient poorly.", "At Y1, Y2, S1 and S2, a coarser mesh of k-points may change the gradient by up to a quarter, or by 0.04 × 10²¹ V/m² where it is small."]}, "run_times": {"this_property": ["r²SCAN single point with electric field gradients (8 atoms, 2,304 k-points): 10 s on 16 vCPUs (AMD EPYC).", "r²SCAN single point with electric field gradients (8 atoms, 1,024 k-points): 22 s on 4 vCPUs (AMD EPYC).", "r²SCAN single point (8 atoms, 600 k-points): 21 s on 4 vCPUs (AMD EPYC).", "Together these used 5.5 vCPU-minutes."]}}